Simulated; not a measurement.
{"formula": "K2AgPSe4", "space_group": "Fddd", "property": "orbital make-up of the electronic states", "method": {"name": "r²SCAN+rVV10, with Löwdin's projections of the states", "program": "our DFT code", "known_error": "In our tests on 61 crystals, our DFT code and VASP agreed within 0.05 eV on a centre and 1 point on a share nine times in ten, but another choice of orbitals often changes a share by 10 to 60% of itself, and typically moves a centre by 0.1 eV, or by 0.3 for an early metal's d and 0.7 for a metal's p."}, "notes": ["Our DFT code projects the states on free atoms' orbitals, made orthogonal by Löwdin's method, and our own script averages over energy, so counts and shares are approximate.", "A shell's centre is the mean energy of the middle 80% of its filled states, over all its element's atoms, and its marks are the means around their 10% and 90% points. Its count includes its share of the bonds, so a formally empty shell has one too.", "Energies are from the valence-band top, and states are counted down to −12 eV, or −17 for K 3p, P 3p and Se 4p. A shell may have gaps between its marks, so its centre is a mean and needn't be a level. Weight in a distant band can pull a mark far out, and the centre too.", "The shares of the highest filled and the lowest empty state are means over any states that are degenerate with them. Those within 0.3 eV can differ, since a flatter band nearby can outweigh that state.", "The rest of the states lies in shells that aren't named, such as most elements' outer s, or in no orbital, as between the atoms. Most metals' empty p shells aren't projected on, so their neighbours' counts and shares take in part of that weight.", "These states are calculated without spin–orbit coupling, which would split Se 4p.", "The remaining notes are on the crystal's structure and ground state.", "r²SCAN+rVV10 puts Cu's and Ag's filled d levels too high, so such a compound's gap is typically 0.6 to 1.1 eV too narrow, and can close."], "structure": {"origin_choice": 2, "cell": {"a": 6.545, "b": 12.809, "c": 21.884}, "sites": [["K", "16g", 0.125, 0.125, 0.4397], ["Ag", "8a", 0.125, 0.125, 0.125], ["P", "8b", 0.125, 0.125, 0.625], ["Se", "32h", 0.0708, 0.275, 0.934]], "relaxed_in": "r²SCAN+rVV10", "starting_structure": "a calculated one, made by putting other elements into a structure from the Materials Project or the Crystallography Open Database and relaxing it with the learned potential PET-OMat"}, "values": {"filled_shells": {"K 3p": {"electrons_per_atom": 6.0, "centre_eV": -13.6, "lower_mark_eV": -13.7, "upper_mark_eV": -13.3}, "Ag 4d": {"electrons_per_atom": 9.9, "centre_eV": -3.19, "lower_mark_eV": -3.9, "upper_mark_eV": -1.4}, "P 3p": {"electrons_per_atom": 3.0, "centre_eV": null, "lower_mark_eV": null, "upper_mark_eV": -4.1}, "Se 4p": {"electrons_per_atom": 4.7, "centre_eV": -2.25, "lower_mark_eV": -5.4, "upper_mark_eV": -0.5}}, "shares_within_0.3_eV_of_the_valence_band_top_percent": {"Se 4p": 82, "Ag 4d": 16, "the rest": 3}, "shares_within_0.3_eV_of_the_conduction_band_bottom_percent": {"Se 4p": 60, "P 3p": 3, "Ag 4d": 1, "the rest": 37}, "shares_of_the_highest_filled_state_percent": {"Se 4p": 83, "Ag 4d": 15, "the rest": 1}, "shares_of_the_lowest_empty_state_percent": {"Se 4p": 60, "Ag 4d": 1, "the rest": 38}}, "ground_state": {"method": "r²SCAN+rVV10", "program": "our DFT code", "energy_above_hull_meV_per_atom": 22, "magnetic_order": "none"}, "notes_on_the_results": {"notes": ["Part of P 3p lies far down, among the s bands, which pull its lower mark down to −12.9 eV, and can pull its centre too, which comes out at −6.73 eV, so neither is given as a value.", "The highest energy at which K 3p holds most of the states is −13.47 eV, and the next band begins 0.50 eV above that."]}, "run_times": {"this_property": ["Our DFT code, r²SCAN+rVV10 single point with density of states (16 atoms, 5×5×5 k-mesh, 10×10×10 k-mesh for the density of states): 68 s on 16 vCPUs (Intel Xeon)."]}}